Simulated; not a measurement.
{"material": "amorphous SiO₂/largely crystalline HfO₂ with an oxide layer of 50% Be and 50% Cs", "family": "dipole layers between amorphous silica and largely crystalline hafnia", "design": {"dopant": "Cs", "codopant": "Be", "share": 50}, "added_cations_1e14_per_cm2": {"Be": 3.63, "Cs": 3.63}, "method": "Learned potentials made this structure. NEP89 quenched the two films, and PET-MAD relaxed them, and then, with every mass set to 25 u, melted the middle of the stack at 5000 K, held it at 3200 K for 4.5 ps, cooled it to 1400 K in 9 ps and then to 100 K, and relaxed it. r²SCAN at 500 eV (PAW, Γ point, dipole correction) then relaxed it for up to 12 steps, towards 0.12 eV/Å. Atoms tagged 0 stayed where the potentials put them, and those tagged 2 moved as one body. The undoped stacks' and crystalline oxides' values were calculated beforehand in the DFT code, with the same PAW files. A threshold shift is the vacuum step of a blank, which is the same stack with a layer of HfO₂, less this stack's.", "check_against_measurements": "This method missed its check: for six elements, differences between mean shifts were 0.32 V off, where 0.25 was allowed and predicting no change gives 0.44. That supports a large change's direction, and not its size. The other quantities are unchecked. No measured shift was compared for Be. No measured shift was compared for Cs.", "limits": "There is no silicon channel, gate metal or fixed charge, and the layer was put at the interface by hand. The potentials have no explicit long-range electrostatics. PET-MAD's energies favour large dipoles more than r²SCAN's do, so it probably exaggerates differences between layers. The slab's free faces can set its gap. The melt's height is fixed by an assumed volume for each oxide, which the added thickness mostly repeats.", "note": "This is one small glass. Its step scatters from glass to glass by 0.6 to 1.2 V, depending on the layer, so only the mean of many is a prediction. A state's shares are as the DFT code divides it among the atoms, and another division would give other shares.", "zero_of_the_shifts": "The blank only adds HfO₂ to HfO₂, which should shift nothing, yet its vacuum step lies 0.26 ± 0.05 V from that of the stack with no layer, for an unknown cause. So the zero of these shifts is unsure by about that much, and those from the blank were mostly more negative than the measured ones.", "threshold_shift_of_all_cells_V": {"mean": -1.373, "standard_error": 0.101, "cells": 124, "mean_from_the_stack_with_no_layer": -1.105}, "r2SCAN": {"vacuum_step_hafnia_less_silica_eV": -1.681, "slab_gap_eV": 4.06, "highest_filled_state_shares": {"O": 0.95, "Si": 0.05, "Hf": 0.0, "Cs": 0.0, "Be": 0.0}, "lowest_empty_state_shares": {"O": 0.4, "Si": 0.0, "Hf": 0.6, "Cs": 0.0, "Be": 0.0}, "threshold_shift_V": 0.51, "largest_force_left_eV_per_angstrom": 0.765, "dopants": {"Be": {"effective_coordination_number": 2.91, "oxygen_bond_angstrom": 1.565, "share_of_its_oxygens_on_Si": 0.11, "share_of_its_oxygens_on_Hf": 0.78}, "Cs": {"effective_coordination_number": 5.41, "oxygen_bond_angstrom": 3.1, "share_of_its_oxygens_on_Si": 0.71, "share_of_its_oxygens_on_Hf": 0.29}}, "Si_O_Si_bridges": 45, "oxygens_on_one_Si": 7, "O_O_bonds": 0}, "structure_from_the_learned_potentials": {"cell_angstrom": [10.5, 10.5, 29.0], "elements": "O O O O O Si Si O O O O O O O Si O O Si O O O Si Si Si Si O O Si O O O Si O Si O O O O O O O Si O O O Si O Si O O Si Si O O Si O Si O O Si Si O O O Si O Si O O Si O Si Hf Hf Hf Hf Hf O O O O Hf O O Hf O Hf Hf Hf O O O O Hf O Hf O O O O O O O O O O O O O O O Hf Hf O Hf O Hf O O O Hf O Hf O O O O Hf O Hf O Hf Hf Hf O O O O O O O O O Hf Cs Be O O Be O Cs O Cs O Be Be Cs O", "tags": "11101111001111100001111010001011000001101101100001000001001011000110000121212121212221212211122211122221221121121221221211112211111121221221221111111111111111", "positions_angstrom": [[3.829, 8.687, 12.405], [2.729, 7.513, 10.348], [2.264, 4.625, 10.015], [6.349, 4.383, 5.744], [6.984, 8.867, 9.354], [3.807, 7.302, 11.58], [3.48, 4.641, 11.128], [4.958, 4.821, 10.536], [3.03, 7.819, 6.097], [0.044, 4.913, 8.475], [10.025, 0.248, 10.098], [8.287, 1.889, 11.588], [8.046, 9.716, 11.515], [7.354, 4.596, 11.331], [2.797, 9.941, 12.135], [4.617, 9.996, 6.265], [5.6, 1.878, 5.751], [1.66, 4.864, 8.531], [2.139, 3.711, 7.499], [5.379, 7.046, 11.426], [7.747, 7.006, 11.182], [7.815, 3.163, 10.692], [2.487, 8.835, 9.416], [7.954, 4.515, 6.009], [6.37, 5.901, 10.699], [3.749, 8.804, 8.446], [10.024, 2.492, 7.43], [2.183, 3.877, 5.878], [6.806, 2.764, 9.555], [4.959, 3.397, 7.824], [1.635, 9.59, 13.148], [9.123, 0.47, 11.482], [3.728, 3.622, 5.448], [8.817, 10.15, 6.145], [9.662, 0.844, 5.413], [1.021, 2.878, 5.283], [1.15, 9.013, 8.443], [5.736, 2.245, 12.62], [6.455, 6.302, 9.109], [2.187, 6.271, 7.936], [3.162, 5.91, 12.172], [4.375, 2.097, 11.868], [5.723, 0.973, 8.223], [9.532, 8.308, 9.804], [2.416, 10.003, 10.539], [6.803, 7.678, 8.296], [1.872, 5.429, 5.469], [10.202, 9.527, 8.927], [5.679, 7.827, 7.127], [3.568, 0.8, 12.476], [5.149, 3.364, 6.196], [10.038, 2.383, 5.802], [9.385, 9.998, 7.646], [8.171, 4.303, 7.624], [5.798, 0.552, 6.641], [4.373, 2.019, 10.204], [9.48, 3.697, 8.372], [8.848, 3.365, 5.262], [9.79, 0.39, 12.923], [4.233, 8.568, 6.932], [8.046, 8.435, 10.527], [9.242, 3.409, 9.923], [7.244, 10.468, 6.262], [8.555, 5.945, 5.492], [9.135, 7.288, 6.211], [3.308, 3.356, 12.093], [5.383, 2.34, 8.989], [8.223, 7.359, 7.57], [0.26, 7.228, 6.389], [1.817, 6.752, 6.425], [8.934, 8.699, 5.41], [2.433, 8.634, 16.906], [0.923, 1.419, 23.301], [5.235, 4.964, 19.601], [3.517, 3.169, 22.216], [0.03, 8.573, 19.565], [8.766, 6.669, 22.193], [1.024, 3.151, 19.905], [2.401, 4.917, 21.921], [6.248, 6.725, 19.766], [7.646, 4.92, 21.908], [2.498, 3.272, 18.539], [4.888, 3.173, 23.69], [7.33, 10.163, 23.726], [6.182, 1.417, 23.312], [9.022, 10.204, 20.077], [3.518, 6.67, 22.214], [7.685, 3.103, 18.54], [8.764, 10.168, 22.192], [2.075, 3.166, 23.738], [9.114, 4.645, 18.13], [9.18, 6.596, 16.659], [3.558, 8.474, 18.135], [6.183, 4.918, 23.31], [10.132, 3.168, 23.668], [0.927, 4.916, 23.303], [1.153, 2.003, 17.522], [0.657, 1.686, 15.051], [6.475, 1.395, 18.013], [4.928, 1.425, 21.731], [4.928, 8.419, 21.73], [7.331, 6.669, 23.724], [2.073, 6.669, 23.73], [3.87, 10.191, 20.129], [7.647, 8.418, 21.906], [10.175, 1.422, 21.712], [9.928, 9.111, 15.563], [8.975, 3.145, 20.104], [10.175, 8.423, 21.713], [3.809, 4.865, 18.104], [6.668, 4.906, 18.026], [6.184, 8.416, 23.308], [7.785, 6.722, 18.316], [7.331, 3.17, 23.726], [0.927, 8.42, 23.301], [1.01, 10.288, 19.405], [3.516, 10.172, 22.213], [4.887, 10.172, 23.685], [6.579, 8.48, 17.982], [2.072, 10.169, 23.734], [4.98, 1.337, 19.57], [8.992, 6.631, 19.951], [7.696, 10.216, 18.489], [6.309, 10.174, 19.893], [10.134, 6.67, 23.668], [4.887, 6.67, 23.69], [8.979, 1.428, 18.1], [5.059, 8.501, 19.574], [1.045, 8.13, 17.709], [2.515, 6.519, 18.386], [1.047, 6.728, 19.822], [10.414, 4.947, 19.644], [8.764, 3.17, 22.193], [10.405, 1.416, 19.552], [2.399, 1.421, 21.918], [10.175, 4.917, 21.715], [10.24, 3.984, 15.891], [2.402, 8.422, 21.92], [4.925, 4.923, 21.73], [6.23, 3.147, 19.883], [10.131, 10.174, 23.667], [7.646, 1.418, 21.915], [2.728, 7.205, 16.218], [0.412, 10.381, 14.487], [6.193, 9.971, 13.892], [0.35, 2.621, 16.181], [9.09, 8.625, 18.098], [3.545, 1.55, 18.009], [9.806, 8.079, 16.692], [2.261, 10.126, 16.322], [7.779, 3.36, 14.302], [1.286, 4.919, 18.045], [2.708, 4.58, 14.873], [3.766, 6.649, 20.024], [2.295, 0.882, 17.296], [9.73, 5.113, 16.733], [10.425, 5.927, 11.664], [3.764, 3.139, 20.098]]}, "structure_after_r2SCAN": {"cell_angstrom": [10.5, 10.5, 29.0], "elements": "O O O O O Si Si O O O O O O O Si O O Si O O O Si Si Si Si O O Si O O O Si O Si O O O O O O O Si O O O Si O Si O O Si Si O O Si O Si O O Si Si O O O Si O Si O O Si O Si Hf Hf Hf Hf Hf O O O O Hf O O Hf O Hf Hf Hf O O O O Hf O Hf O O O O O O O O O O O O O O O Hf Hf O Hf O Hf O O O Hf O Hf O O O O Hf O Hf O Hf Hf Hf O O O O O O O O O Hf Cs Be O O Be O Cs O Cs O Be Be Cs O", "tags": "11101111001111100001111010001011000001101101100001000001001011000110000121212121212221212211122211122221221121121221221211112211111121221221221111111111111111", "positions_angstrom": [[3.408, 8.519, 12.623], [2.688, 7.511, 10.329], [2.255, 4.55, 10.014], [6.349, 4.383, 5.744], [6.977, 8.898, 9.321], [3.649, 7.259, 11.625], [3.46, 4.561, 11.139], [4.921, 4.893, 10.564], [3.03, 7.819, 6.097], [0.044, 4.913, 8.475], [10.07, 0.294, 10.01], [8.438, 1.949, 11.606], [8.063, 9.832, 11.432], [7.338, 4.706, 11.305], [2.96, 10.1, 12.22], [4.617, 9.996, 6.265], [5.6, 1.878, 5.751], [1.66, 4.864, 8.531], [2.139, 3.711, 7.499], [5.251, 7.106, 11.526], [7.628, 7.159, 11.279], [7.711, 3.168, 10.77], [2.489, 8.872, 9.444], [7.954, 4.515, 6.009], [6.298, 5.975, 10.751], [3.749, 8.804, 8.446], [10.024, 2.492, 7.43], [2.183, 3.877, 5.878], [6.84, 2.752, 9.509], [4.959, 3.397, 7.824], [2.014, 10.596, 13.4], [9.202, 0.531, 11.398], [3.728, 3.622, 5.448], [8.817, 10.15, 6.145], [9.662, 0.844, 5.413], [1.021, 2.878, 5.283], [1.15, 9.013, 8.443], [6.078, 2.545, 12.114], [6.434, 6.357, 9.165], [2.187, 6.271, 7.936], [3.056, 5.824, 12.163], [4.617, 2.106, 11.682], [5.723, 0.973, 8.223], [9.513, 8.325, 9.82], [2.464, 10.008, 10.631], [6.803, 7.678, 8.296], [1.872, 5.429, 5.469], [10.202, 9.527, 8.927], [5.679, 7.827, 7.127], [4.304, 0.568, 12.222], [5.149, 3.364, 6.196], [10.038, 2.383, 5.802], [9.385, 9.998, 7.646], [8.171, 4.303, 7.624], [5.798, 0.552, 6.641], [4.324, 2.087, 10.072], [9.48, 3.697, 8.372], [8.848, 3.365, 5.262], [9.994, 0.29, 12.749], [4.233, 8.568, 6.932], [8.023, 8.512, 10.514], [9.145, 3.466, 9.916], [7.244, 10.468, 6.262], [8.555, 5.945, 5.492], [9.135, 7.288, 6.211], [3.442, 3.231, 12.094], [5.417, 2.353, 8.947], [8.223, 7.359, 7.57], [0.26, 7.228, 6.389], [1.817, 6.752, 6.425], [8.934, 8.699, 5.41], [2.083, 9.64, 16.933], [0.43, 2.358, 23.294], [4.775, 5.904, 19.594], [3.024, 4.108, 22.209], [-0.415, 9.519, 19.559], [8.272, 7.608, 22.186], [0.546, 4.007, 19.693], [1.908, 5.857, 21.914], [5.779, 7.68, 19.756], [7.153, 5.859, 21.902], [2.081, 4.242, 18.407], [4.395, 4.112, 23.683], [6.837, 11.103, 23.719], [5.689, 2.357, 23.306], [8.523, 11.096, 20.075], [3.025, 7.61, 22.207], [7.254, 4.026, 18.506], [8.27, 11.108, 22.185], [1.581, 4.106, 23.73], [8.77, 5.377, 17.996], [8.716, 7.464, 16.658], [3.283, 9.458, 18.063], [5.689, 5.858, 23.303], [9.639, 4.108, 23.661], [0.434, 5.856, 23.296], [1.115, 3.202, 16.897], [-0.24, 2.382, 14.812], [6.076, 2.33, 17.988], [4.434, 2.364, 21.724], [4.435, 9.358, 21.722], [6.838, 7.608, 23.717], [1.58, 7.609, 23.723], [3.407, 11.141, 20.127], [7.154, 9.358, 21.898], [9.681, 2.362, 21.704], [9.73, 9.812, 15.481], [8.488, 4.109, 20.114], [9.682, 9.362, 21.706], [3.386, 5.841, 18.071], [6.268, 5.871, 18.045], [5.691, 9.356, 23.301], [7.29, 7.692, 18.294], [6.837, 4.109, 23.719], [0.433, 9.359, 23.294], [0.537, 11.27, 19.505], [3.022, 11.111, 22.206], [4.393, 11.111, 23.678], [6.173, 9.418, 17.958], [1.579, 11.109, 23.727], [4.529, 2.287, 19.558], [8.504, 7.509, 19.888], [7.263, 11.156, 18.454], [5.861, 11.124, 19.852], [9.64, 7.609, 23.66], [4.394, 7.61, 23.682], [8.606, 2.344, 18.105], [4.622, 9.466, 19.588], [0.771, 9.202, 17.867], [2.046, 7.5, 18.403], [0.55, 7.653, 19.821], [9.936, 5.856, 19.582], [8.271, 4.109, 22.186], [9.887, 2.316, 19.67], [1.906, 2.361, 21.911], [9.682, 5.857, 21.708], [9.809, 4.936, 15.617], [1.909, 9.362, 21.913], [4.432, 5.863, 21.723], [5.763, 4.091, 19.839], [9.638, 11.114, 23.66], [7.153, 2.358, 21.908], [2.254, 8.198, 16.235], [0.338, 11.055, 14.468], [6.497, 9.399, 13.751], [-0.079, 3.543, 15.814], [8.7, 9.571, 18.018], [3.211, 2.496, 17.968], [9.304, 8.937, 16.613], [1.9, 11.099, 16.259], [7.536, 3.382, 14.337], [0.852, 5.909, 18.018], [2.188, 5.736, 14.89], [3.286, 7.615, 20.026], [2.085, 1.982, 16.991], [9.283, 5.951, 16.603], [10.254, 5.797, 11.618], [3.271, 4.088, 20.064]]}, "run_times": ["melt and quench of 2 cells with the learned potential PET-MAD, 64 runs (158 atoms): 2,095 to 4,221 s each on 4 vCPUs (AMD EPYC, Intel Xeon).", "r²SCAN relaxation, 125 runs (158 atoms): 93 to 1,151 s each on 16 vCPUs (AMD EPYC, Intel Xeon).", "HSE06 single point, 4 runs (158 atoms): 336 to 896 s each on 16 vCPUs (AMD EPYC, Intel Xeon)."]}